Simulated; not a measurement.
{"formula": "Ca2Te3O8", "space_group": "C2/c", "property": "band gap under pressure", "method": {"name": "r²SCAN, from cells of slightly less and more volume with the shape and atoms relaxed, at 0 K", "program": "dft", "known_error": "In our tests of r²SCAN on nine mostly stiff crystals without moments, the gap's dE/d ln V was on average 1.0 eV from the measured one and its dE/dP 7 meV per GPa, though a soft crystal's error per GPa can be many times that."}, "notes": ["The slopes leave out spin–orbit coupling, which can change them.", "The remaining notes are on the crystal's structure and ground state.", "The gap in r²SCAN is typically 20 to 30% too narrow, by our tests."], "caution": "The crystal's structure or ground state is in some doubt; see the notes after the results.", "structure": {"cell": {"a": 13.518, "b": 5.774, "c": 12.435, "beta": 96.18}, "sites": [["Ca", "8f", 0.2272, 0.1898, 0.3534], ["Te", "4e", 0, 0.8813, 0.25], ["Te", "8f", 0.1417, 0.1729, 0.0648], ["O", "8f", 0.0666, 0.0786, 0.3509], ["O", "8f", 0.1199, 0.0971, 0.6522], ["O", "8f", 0.1973, 0.3447, 0.1825], ["O", "8f", 0.244, 0.4835, 0.974]], "relaxed_in": "r²SCAN", "starting_structure": "a guess, made by putting other elements into another crystal's structure, and relaxing or resizing it with learned potentials"}, "values": {"gap_slope_with_pressure_meV_per_GPa": -37.3, "gap_slope_with_log_volume_eV": 1.05, "least_direct_gap_slope_with_log_volume_eV": 1.05, "hydrostatic_bulk_modulus_GPa": 28.1}, "ground_state": {"method": "r²SCAN", "program": "dft", "energy_above_hull_meV_per_atom": 16, "band_gap_eV": 4.12, "band_gap_with_spin_orbit_eV": 4.09, "magnetic_order": "none"}, "notes_on_the_results": {"notes": ["With 2% less and more volume (steps of 0.02 in ln V), and the shape and atoms relaxed, the pressure changes by +0.59 and −0.54 GPa, which is a bulk modulus of 28.1 GPa. Each 1% of volume changes a by 0.30%, b by 0.31% and c by 0.39%, and the angles too.", "The r²SCAN gap changes by −21 meV when squeezed and by +21 meV when stretched, so dE/d ln V is 1.05 eV and dE/dP is −37.3 meV per GPa.", "The gap stays direct, so the least direct gap has nearly the same slope.", "The remaining notes are on the crystal's structure and ground state.", "Another structure of this formula, one built by analogy with a form of Pb₂Te₃O₈, in space group Cmcm, lies 12 meV per atom below the crystal."]}, "run_times": {"this_property": ["r²SCAN relaxation in a fixed cell, 7 runs (26 atoms, 96 k-points): from 25 s (3 steps) to 47 s (7 steps) on 16 vCPUs (AMD EPYC), summing to 4.2 min.", "r²SCAN single point with band energies, 3 runs (26 atoms, 24 k-points, bands at 32 k-points): 13 to 17 s each on 16 vCPUs (AMD EPYC), summing to 45 s.", "Together these used 79 vCPU-minutes."]}}